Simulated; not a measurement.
{"formula": "C8H3Cl2FN2", "space_group": "P2_1/c", "property": "electric field gradients and quadrupole couplings", "method": {"name": "r²SCAN+rVV10", "program": "dft", "known_error": "In our tests on 74 crystals, 83 quadrupole couplings of various elements lay typically 10% from the measured ones, and within 25% four times in five, though small ones can be far off."}, "notes": ["The gradients are for atoms at rest. Vzz is the tensor's principal value of largest size. A coupling is the size of eQVzz/h, for the isotope's tabulated quadrupole moment Q (Stone, IAEA, INDC(NDS)-0833, 2021). A site's number counts its element's sites in the structure's order.", "Our tests had no ²H, and no ¹⁴N in a molecule. Where water or a CH₃, NH₃ or NH₄ group turns, a measured coupling is an average, and can be far smaller.", "The remaining notes are on the crystal's structure and ground state.", "In a crystal of molecules, the gap in r²SCAN+rVV10 was typically 35 to 45% narrower than by G₀W₀ in our tests."], "caution": "Some of these results are doubtful; see the notes after them.", "values": {"sites": {"C1": {"Vzz_1e21_V_per_m2": -2.96, "asymmetry": 0.39}, "C2": {"Vzz_1e21_V_per_m2": 1.78, "asymmetry": 0.47}, "C3": {"Vzz_1e21_V_per_m2": 3.23, "asymmetry": 0.28}, "C4": {"Vzz_1e21_V_per_m2": -2.11, "asymmetry": 0.16}, "C5": {"Vzz_1e21_V_per_m2": 2.62, "asymmetry": 0.82}, "C6": {"Vzz_1e21_V_per_m2": 2.77, "asymmetry": 0.37}, "C7": {"Vzz_1e21_V_per_m2": 1.98, "asymmetry": 0.16}, "C8": {"Vzz_1e21_V_per_m2": -4.66, "asymmetry": 0.54}, "H1": {"Vzz_1e21_V_per_m2": 2.85, "asymmetry": 0.06, "isotope": "2H", "quadrupole_coupling_size_MHz": 0.197, "highest_NQR_line_MHz": 0.15}, "H2": {"Vzz_1e21_V_per_m2": 2.87, "asymmetry": 0.07, "isotope": "2H", "quadrupole_coupling_size_MHz": 0.198, "highest_NQR_line_MHz": 0.152}, "H3": {"Vzz_1e21_V_per_m2": 2.87, "asymmetry": 0.07, "isotope": "2H", "quadrupole_coupling_size_MHz": 0.198, "highest_NQR_line_MHz": 0.152}, "N1": {"Vzz_1e21_V_per_m2": -8.79, "asymmetry": 0.09, "isotope": "14N", "quadrupole_coupling_size_MHz": 4.34, "highest_NQR_line_MHz": 3.35}, "N2": {"Vzz_1e21_V_per_m2": -8.7, "asymmetry": 0.01, "isotope": "14N", "quadrupole_coupling_size_MHz": 4.3, "highest_NQR_line_MHz": 3.23}, "Cl1": {"Vzz_1e21_V_per_m2": 35.2, "asymmetry": 0.24, "Vzz_axis": "towards a neighbouring C", "isotope": "35Cl", "quadrupole_coupling_size_MHz": 69.5, "highest_NQR_line_MHz": 35.1}, "Cl2": {"Vzz_1e21_V_per_m2": 34.6, "asymmetry": 0.21, "Vzz_axis": "towards a neighbouring C", "isotope": "35Cl", "quadrupole_coupling_size_MHz": 68.4, "highest_NQR_line_MHz": 34.4}, "F": {"Vzz_1e21_V_per_m2": 27.2, "asymmetry": 0.24}}}, "structure": {"cell": {"a": 3.687, "b": 14.874, "c": 14.177, "beta": 98.77}, "sites": [["C", "4e", 0.0488, 0.2462, 0.2432], ["C", "4e", 0.2252, 0.1653, 0.2767], ["C", "4e", 0.2295, 0.0858, 0.223], ["C", "4e", 0.2271, 0.1883, 0.8854], ["C", "4e", 0.405, 0.1679, 0.3732], ["C", "4e", 0.4075, 0.011, 0.2631], ["C", "4e", 0.4118, 0.5911, 0.0863], ["C", "4e", 0.4159, 0.5159, 0.1422], ["H", "4e", 0.0901, 0.0843, 0.15], ["H", "4e", 0.2713, 0.5924, 0.0135], ["H", "4e", 0.4103, 0.5516, 0.7247], ["N", "4e", 0.0458, 0.1815, 0.796], ["N", "4e", 0.404, 0.2437, 0.4273], ["Cl", "4e", 0.1797, 0.7477, 0.8717], ["Cl", "4e", 0.2221, 0.0904, 0.9524], ["F", "4e", 0.2411, 0.0581, 0.6052]], "relaxed_in": "r²SCAN+rVV10", "starting_structure": "a measured one from the Crystallography Open Database"}, "ground_state": {"method": "r²SCAN+rVV10", "program": "dft", "energy_above_hull_meV_per_atom": 247, "magnetic_order": "none"}, "notes_on_the_results": {"notes": ["By Löwdin's projections, Cl1's p orbital along the axis of Vzz holds 1.24 electrons, and the two across it 1.91 each on average; Cl2's p orbital along the axis of Vzz holds 1.27 electrons, and the two across it 1.92 each on average. These counts move charge from anions to cations, so they compare only between sites with like neighbours, and to about 0.03 electron. In our tests such counts followed large changes of a gradient, but not always those of about 10%.", "Where the asymmetry is near 1, Vzz's sign and axis say little.", "The remaining notes are on the crystal's structure and ground state.", "Its volume ends 7% smaller than in the measured structure from which it began. The calculation leaves out thermal and zero-point expansion."]}, "run_times": {"this_property": ["r²SCAN+rVV10 single point with electric field gradients (64 atoms, 56 k-points): 37 s on 16 vCPUs (Intel Xeon).", "r²SCAN+rVV10 single point (64 atoms, 56 k-points): 66 s on 16 vCPUs (Intel Xeon).", "Together these used 27 vCPU-minutes."]}}